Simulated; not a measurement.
{"material": "A free film of monoclinic (P2₁/c) Hf0.5Zr0.5O2 with (011) faces, 8 layers of cations thick, at +1.5% biaxial strain, bare", "series": ["A free film of monoclinic (P2₁/c) Hf0.5Zr0.5O2 with (011) faces, 8 layers of cations thick, bare. What changes is the strain.", "A free film of a compound in the phase monoclinic (P2₁/c) with (011) faces, 8 layers of cations thick, at +1.5% biaxial strain, bare. What changes is the compound.", "A free film of Hf0.5Zr0.5O2 with faces that come from the fluorite cube's {110}, 8 layers of cations thick, at +1.5% biaxial strain, bare. What changes is the phase and its face."], "method": "Plane-wave PAW DFT in VASP 6.6.1, with static nuclei and a 600 eV cutoff, on a neutral periodic film of Zr8Hf8O32 with 14 Å of vacuum and a dipole correction. It was cut from the crystal's r²SCAN+rVV10 structure (indexed on a cell of 5.107, 5.209 and 5.268 Å at 90.0°, 99.2° and 90.0°), with a face of 5.184 × 7.520 Å at 83.5°. Hf and Zr fill alternate planes, which cross the film. Energies are on a 3×1 k-mesh that is shifted off Γ. Levels are on a 2×2 one with Γ, which can miss a band's edge, and so are HSE06's energies, as differences from r²SCAN+rVV10's. One-shot HSE06 is HSE06's energy and levels on r²SCAN+rVV10's orbitals, without self-consistency. There is no vibrational energy, substrate or electrode. The learned potential PET-MAD, with an electrostatic term of ours, relaxed 484 arrangements of a face on 1 cut between the layers of cations, with the inside held, and then 10 whole films. It also relaxed 4 starts made from the forms that like films take at another thickness or strain, in a smaller cell or in a like compound, or from its own with Hf and Zr exchanged. With steps from PET-MAD, r²SCAN+rVV10 relaxed 1 structure. No larger cell was searched, and no other phase unless this film or a like one fell into it. Every atom was free, with no symmetry. The other functionals' values are single points on that structure and on its crystal's. By our own marks, a film keeps its phase if at most a twentieth of its middle layers' bonds break, as few are new, and as vectors they lie within 0.42 Å of the crystal's on average. A bond that moves by over 1.2 Å counts as broken.", "known_errors": ["r²SCAN+rVV10's bare surface energies, as means over Wulff shapes, against 17 measured on oxides, nearly all by calorimetry on powders: 28% off on average (our mark is 25%), and 7 are too large in size; the changes between them are 79% off (mark 50%), and 37 of 49 go the right way. This missed our marks. The measurements disagree too: monoclinic ZrO2 has 3.45 J/m² by its heat of solution (Radha et al., 2009), and 1.93 by that of adsorbing water (Drazin and Castro, 2015).", "r²SCAN+rVV10's shifts of the outer atoms, against 18 from diffraction on TiO2, Al2O3, MgO and ZnO: 64% off on average (our mark is 40%), and 12 are too large in size; 16 of 18 have the right sign. This missed our marks.", "The crystals' ionisation energies in HSE06, one-shot or self-consistent, against 9 from photoemission on oxides and GaN: 7% off on average (our mark is 10%), and 3 are too large in size; the changes between them are 71% off (mark 50%), and 24 of 27 go the right way. This missed our marks.", "A search with twice the effort, from another seed, found a lower form, by over 0.02 J/m², in 0 of 40 bare films that keep their phase. The largest gain was 0.00 J/m², or 0% of their mean surface energy.", "The records give the forms so found, but a film with no such start may have missed as much.", "In PBEsol, Quantum ESPRESSO's energies for each area differ from VASP's by 1.1% on average, in 82 of our bare films.", "On average over the 306 of our bare Hf0.5Zr0.5O2 films that had both, one-shot HSE06 differs from self-consistent HSE06 by 0.2% in the energy for each area, +0.05 eV (+0.6%) in the ionisation energy and +0.13 eV (+2.4%) in the gap."], "thickness_at_the_crystal's_density_nm": 1.46, "r²SCAN+rVV10_phase": "Of the 78 bonds that its middle has as cut, it has broken 0, and it has made 0 new. As vectors they lie 0.08 Å from the crystal's. The coordination there is 6.7. So it keeps its phase.", "energies": {"about": "The film's energy over that of its crystal under the same strain, for the area of its two faces, so it's their mean.", "surface_energy_J_per_m2": {"r²SCAN+rVV10": 1.825, "r²SCAN": 1.605, "PBEsol": 1.499, "LDA": 1.685, "one-shot HSE06": 1.478, "HSE06": 1.476, "spread_as_percent_of_the_main_value": 19}, "the_compound's_usual_phase": "monoclinic (P2₁/c)", "the_film's_energy_over_that_phase's_crystal_meV_per_cation": {"r²SCAN+rVV10": 566.1, "r²SCAN": 493.1, "PBEsol": 467.9, "LDA": 540.3, "one-shot HSE06": 457.1, "HSE06": 456.2}, "its_own_crystal's_part_of_that_meV_per_cation": {"r²SCAN+rVV10": 14.8, "r²SCAN": 8.0, "PBEsol": 15.0, "LDA": 31.0, "one-shot HSE06": 10.6, "HSE06": 10.3}}, "r²SCAN+rVV10_stress": {"about": "The film's stress beyond its crystal's, as the mean of its two faces. It's positive where a face would shrink, and x is along the cell's first axis.", "surface_stress_N_per_m": {"xx": -2.56, "yy": 1.23, "xy": 0.32}, "the_crystal's_own_GPa": {"xx": 4.6, "yy": 4.57, "xy": -0.61}}, "levels_eV": {"the_top's_vacuum_over_the_bottom's": {"r²SCAN+rVV10": 0.04, "r²SCAN": 0.04, "PBEsol": 0.04, "LDA": 0.03, "HSE06": 0.03}, "about_the_edges": "Against the vacuum beside each face. The film's own edges are its last filled and first empty levels, wherever in the film they lie. The crystal's edges are those of the bulk, placed by the mean potential at the middle layers' cations, so they leave out surface states and confinement.", "the_film's_own_edges": {"r²SCAN+rVV10": {"top": {"ionisation_energy": 6.27, "electron_affinity": 2.18}, "bottom": {"ionisation_energy": 6.24, "electron_affinity": 2.14}, "gap": 4.09}, "one-shot HSE06": {"top": {"ionisation_energy": 7.01, "electron_affinity": 1.74}, "bottom": {"ionisation_energy": 6.97, "electron_affinity": 1.71}, "gap": 5.27}, "HSE06": {"top": {"ionisation_energy": 6.93, "electron_affinity": 1.79}, "bottom": {"ionisation_energy": 6.9, "electron_affinity": 1.77}, "gap": 5.13}}, "the_crystal's_edges": {"r²SCAN+rVV10": {"top": {"ionisation_energy": 6.22, "electron_affinity": 2.01}, "bottom": {"ionisation_energy": 6.18, "electron_affinity": 1.97}, "gap": 4.21}, "one-shot HSE06": {"top": {"ionisation_energy": 6.95, "electron_affinity": 1.56}, "bottom": {"ionisation_energy": 6.91, "electron_affinity": 1.52}, "gap": 5.39}, "HSE06": {"top": {"ionisation_energy": 6.86, "electron_affinity": 1.57}, "bottom": {"ionisation_energy": 6.84, "electron_affinity": 1.55}, "gap": 5.29}}}, "r²SCAN+rVV10_structure": {"about": "Coordinations are Hoppe's effective ones, with their weighted bond lengths. An anion's charge is Bader's, with its hydrogens'. A face's anions are those down to 1.2 Å under its outer layer of cations.", "space_group_within_0.05_A": "P1", "its_cut_leaves_two_like_faces": true, "the_crystal": {"coordination": 6.7, "bond_A": 2.141, "bader_charge_e": 2.67, "anions": ["4 O on 3 cations at 2.09 Å, -1.31 e", "4 O on 4 cations at 2.21 Å, -1.36 e"]}, "layers_of_cations_from_the_top": {"coordination": [5.1, 6.4, 6.7, 6.7, 6.7, 6.7, 6.3, 5.2], "bond_A": [2.068, 2.133, 2.134, 2.142, 2.142, 2.136, 2.129, 2.071], "bader_charge_e": [2.59, 2.66, 2.67, 2.67, 2.67, 2.67, 2.65, 2.6]}, "spacings_between_them_A": [1.221, 2.286, 1.444, 2.184, 1.445, 2.3, 1.2], "their_changes_from_the_crystal's_percent": [-18.8, 7.0, -4.0, 2.3, -4.0, 7.7, -20.3], "each_face's_anions_and_any_foreign_ones_inside": {"top": ["1 O on 2 cations at 1.97 Å, -1.21 e", "4 O on 3 cations at 2.13 Å, -1.33 e"], "bottom": ["1 O on 2 cations at 1.98 Å, -1.21 e", "4 O on 3 cations at 2.13 Å, -1.33 e"]}, "cell_A": [[5.184, 0.0, 0.0], [0.855, 7.471, 0.0], [0.0, 0.0, 27.4]], "fractional_positions": {"O": "0.2258 0.4610 0.7437; 0.7920 0.0752 0.7355; 0.7145 0.6083 0.7301; 0.3409 0.1190 0.7061; 0.2187 0.8018 0.6991; 0.8718 0.3279 0.6681; 0.7651 0.8488 0.6606; 0.3909 0.4384 0.6559; 0.2907 0.9778 0.6103; 0.9138 0.5843 0.6049; 0.8165 0.1101 0.5975; 0.4527 0.6267 0.5704; 0.3287 0.3051 0.5626; 0.9563 0.8336 0.5349; 0.8632 0.3532 0.5300; 0.4765 0.9559 0.5224; 0.3821 0.4881 0.4769; 0.0000 0.0912 0.4713; 0.9059 0.6148 0.4653; 0.5396 0.1362 0.4375; 0.4158 0.8138 0.4298; 0.0462 0.3392 0.4026; 0.9513 0.8577 0.3967; 0.5691 0.4674 0.3891; 0.4704 0.0060 0.3444; 0.0974 0.5947 0.3397; 0.9894 0.1198 0.3326; 0.6501 0.6360 0.2995; 0.5228 0.3215 0.2950; 0.1547 0.8409 0.2705; 0.0722 0.3633 0.2654; 0.6347 0.9819 0.2563", "Hf": "0.5662 0.8729 0.7211; 0.0461 0.5737 0.6844; 0.6491 0.3839 0.5992; 0.1293 0.0961 0.5454; 0.7344 0.8906 0.4656; 0.2172 0.6048 0.4136; 0.8292 0.3920 0.3328; 0.3091 0.1071 0.2815", "Zr": "0.5520 0.3387 0.7205; 0.0334 0.0538 0.6680; 0.6431 0.8410 0.5864; 0.1292 0.5542 0.5348; 0.7322 0.3495 0.4551; 0.2136 0.0599 0.4017; 0.8155 0.8709 0.3146; 0.2977 0.5690 0.2784"}}, "run_times": ["a crystal's r²SCAN+rVV10 relaxation in VASP, with steps from PET-MAD, 2 runs (12 atoms): 255 to 635 s each on 16 vCPUs (AMD EPYC, Intel Xeon).", "a search of the faces with the learned potential PET-MAD, 2 runs (48 atoms): 200 to 236 s each on 16 vCPUs (AMD EPYC, Intel Xeon).", "a film's r²SCAN+rVV10 relaxation in VASP, with steps from PET-MAD (48 atoms): 543 s on 16 vCPUs (AMD EPYC).", "relaxations with the learned potential PET-MAD, 2 runs (48 atoms): 29 to 34 s each on 8 vCPUs (AMD EPYC).", "a film's single points in VASP, in r²SCAN+rVV10, r²SCAN, PBEsol and the LDA, with Bader's charges by critic2 (48 atoms): 887 s on 16 vCPUs (AMD EPYC).", "a film's one-shot HSE06 single point in VASP, after one in r²SCAN+rVV10 (48 atoms): 904 s on 16 vCPUs (AMD EPYC).", "a film's HSE06 single point in VASP, after one in r²SCAN+rVV10 (48 atoms): 4,889 s on 32 vCPUs (AMD EPYC).", "a crystal's single points in VASP, in r²SCAN+rVV10, r²SCAN, PBEsol and the LDA, with Bader's charges by critic2, 2 runs (12 atoms): 194 to 258 s each on 8 vCPUs (AMD EPYC, Intel Xeon).", "a crystal's one-shot HSE06 single point in VASP, after one in r²SCAN+rVV10, 3 runs (12 atoms): 210 to 284 s each on 8 vCPUs (AMD EPYC).", "a crystal's HSE06 single point in VASP, after one in r²SCAN+rVV10, 3 runs (12 atoms): 754 to 929 s each on 32 vCPUs (AMD EPYC, Intel Xeon).", "a crystal's single points in VASP, in r²SCAN+rVV10, r²SCAN, PBEsol and the LDA, with Bader's charges by critic2 (12 atoms): 322 s on 16 vCPUs (AMD EPYC)."]}